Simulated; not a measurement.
{"series": "Binding of NH₃, to give M(II) with 2 × ammonia, at a net charge of +2", "what_changes": "the element M", "about": "These values are gathered from the members' own records, and the series may have further members that aren't given here. A pair of members is compared in the methods that have both. The methods disagree on it if two put it in opposite orders, each by more than any stated margin, and it's otherwise too close to tell if one is within that margin. Signs are counted likewise. A percentage is null where the mean size is within the margin. Agreement between methods doesn't show that they're right.", "quantities": [{"quantity": "log₁₀ K of binding, with 12 outer waters", "methods_and_checks": ["Single points in def2-TZVPD and SMD water, with any CCSD(T) in a local approximation (DLPNO) and near its basis limit, on B3LYP-D4's structures and vibrations of the lowest forms that a learned potential proposed, at 25 °C. Any CCSD(T) has ωB97M-V's outer waters. All methods share their arrangements, which scatter by about 6 kJ/mol a solute, so small differences between members may be chance. Against 553 binding constants that were measured, or follow from measured constants, ωB97M-V's values with 12 outer waters were 2.5 powers of ten off on average (50% of their mean size), with a mean error of +1.8. The other methods' average misses were: PBE0-D3(BJ) 3.3, r²SCAN-D4 2.9, CCSD(T) 2.5 (on 131). Between like-charged cases that differ only in the ion or the ligand, the 2741 changes were off by 67% of their measured mean size, and 92% of the 1754 of a power of ten or more had the right sign. Within one oxidation state, the 2708 changes were off by 67% of their measured mean size, and 92% of the 1736 of a power of ten or more had the right sign. The check of ωB97M-V, whose marks were 2 powers of ten, 50% and 85%, was missed."], "members": [{"member": "Mn", "note": "[Mn(NH₃)(H₂O)₅]²⁺ + NH₃ ⇌ [Mn(NH₃)₂(H₂O)₄]²⁺ + H₂O.", "ωB97M-V": 1.6, "PBE0-D3(BJ)": 2.2, "r²SCAN-D4": 1.6}, {"member": "Fe", "note": "[Fe(NH₃)(H₂O)₅]²⁺ + NH₃ ⇌ [Fe(NH₃)₂(H₂O)₄]²⁺ + H₂O.", "ωB97M-V": 2.7, "PBE0-D3(BJ)": 2.3, "r²SCAN-D4": 2.1}, {"member": "Co", "note": "[Co(NH₃)(H₂O)₅]²⁺ + NH₃ ⇌ [Co(NH₃)₂(H₂O)₄]²⁺ + H₂O.", "ωB97M-V": 3.7, "PBE0-D3(BJ)": 3.9, "r²SCAN-D4": 3.1}, {"member": "Ni", "note": "[Ni(NH₃)(H₂O)₅]²⁺ + NH₃ ⇌ [Ni(NH₃)₂(H₂O)₄]²⁺ + H₂O.", "ωB97M-V": 5.1, "PBE0-D3(BJ)": 4.5, "r²SCAN-D4": 4.3}, {"member": "Cu", "note": "[Cu(NH₃)(H₂O)₄]²⁺ + NH₃ ⇌ [Cu(NH₃)₂(H₂O)₄]²⁺.", "ωB97M-V": 5.5, "PBE0-D3(BJ)": 4.6, "r²SCAN-D4": 4.9}, {"member": "Zn", "note": "[Zn(NH₃)(H₂O)₅]²⁺ + NH₃ ⇌ [Zn(NH₃)₂(H₂O)₄]²⁺ + H₂O.", "ωB97M-V": 3.4, "PBE0-D3(BJ)": 4.3, "r²SCAN-D4": 3.3, "CCSD(T)": 3.4}, {"member": "Ru", "note": "[Ru(NH₃)(H₂O)₅]²⁺ + NH₃ ⇌ [Ru(NH₃)₂(H₂O)₄]²⁺ + H₂O.", "ωB97M-V": 8.6, "PBE0-D3(BJ)": 8.8, "r²SCAN-D4": 8.4, "CCSD(T)": 9.1}, {"member": "Pd", "note": "[Pd(NH₃)(H₂O)₃]²⁺ + NH₃ ⇌ [Pd(NH₃)₂(H₂O)₂]²⁺ + H₂O.", "ωB97M-V": 10.1, "PBE0-D3(BJ)": 9.6, "r²SCAN-D4": 9.0, "CCSD(T)": 11.0}, {"member": "Sn", "note": "[Sn(NH₃)(H₂O)₄]²⁺ + NH₃ ⇌ [Sn(NH₃)₂(H₂O)₂]²⁺ + 2 H₂O.", "ωB97M-V": 4.3, "PBE0-D3(BJ)": 3.5, "r²SCAN-D4": 3.3, "CCSD(T)": 5.3}, {"member": "Pt", "note": "[Pt(NH₃)(H₂O)₃]²⁺ + NH₃ ⇌ [Pt(NH₃)₂(H₂O)₂]²⁺ + H₂O.", "ωB97M-V": 12.2, "PBE0-D3(BJ)": 11.7, "r²SCAN-D4": 10.1, "CCSD(T)": 13.3}, {"member": "Hg", "note": "[Hg(NH₃)(H₂O)₅]²⁺ + NH₃ ⇌ [Hg(NH₃)₂(H₂O)₂]²⁺ + 3 H₂O.", "ωB97M-V": 8.6, "PBE0-D3(BJ)": 9.1, "r²SCAN-D4": 7.7}, {"member": "Pb", "note": "[Pb(NH₃)(H₂O)₅]²⁺ + NH₃ ⇌ [Pb(NH₃)₂(H₂O)₃]²⁺ + 2 H₂O.", "ωB97M-V": 3.5, "PBE0-D3(BJ)": 3.5, "r²SCAN-D4": 3.3}], "agreement": {"margin": 0.5, "all methods": {"on_each_member's_sign": {"agree": 12, "disagree": 0}, "on_each_pair's_order": {"agree": 54, "disagree": 1, "too_close_to_tell": 11}}, "PBE0-D3(BJ) against ωB97M-V": {"on_each_member's_sign": {"agree": 12, "disagree": 0}, "on_each_pair's_order": {"agree": 54, "disagree": 1, "too_close_to_tell": 11}, "mean_difference": -0.108, "mean_absolute_difference_as_percent_of_the_mean_size": 8.8, "mean_absolute_difference_in_changes_between_members_as_percent_of_their_mean_size": 18.3}, "r²SCAN-D4 against ωB97M-V": {"on_each_member's_sign": {"agree": 12, "disagree": 0}, "on_each_pair's_order": {"agree": 57, "disagree": 0, "too_close_to_tell": 9}, "mean_difference": -0.683, "mean_absolute_difference_as_percent_of_the_mean_size": 11.8, "mean_absolute_difference_in_changes_between_members_as_percent_of_their_mean_size": 16.6}, "CCSD(T) against ωB97M-V": {"on_each_member's_sign": {"agree": 5, "disagree": 0}, "on_each_pair's_order": {"agree": 10, "disagree": 0}, "mean_difference": 0.7, "mean_absolute_difference_as_percent_of_the_mean_size": 9.1, "mean_absolute_difference_in_changes_between_members_as_percent_of_their_mean_size": 11.5}}}, {"quantity": "log₁₀ K of binding, with no outer waters", "methods_and_checks": ["Single points in def2-TZVPD and SMD water, with any CCSD(T) in a local approximation (DLPNO) and near its basis limit, on B3LYP-D4's structures and vibrations of the lowest forms that a learned potential proposed, at 25 °C. Each species' form was chosen by ωB97M-V, allowing for outer waters, and so needn't be its lowest without them, or in another method. Against 553 binding constants that were measured, or follow from measured constants, ωB97M-V's values with no outer waters were 9.3 powers of ten off on average (185% of their mean size), with a mean error of +9.3. The other methods' average misses were: PBE0-D3(BJ) 10.0, r²SCAN-D4 10.1, LC-ωPBE-D3(BJ) 10.4, CCSD(T) 9.1 (on 188). Between like-charged cases that differ only in the ion or the ligand, the 2741 changes were off by 121% of their measured mean size, and 93% of the 1754 of a power of ten or more had the right sign. Within one oxidation state, the 2708 changes were off by 120% of their measured mean size, and 93% of the 1736 of a power of ten or more had the right sign. The check of ωB97M-V, whose marks were 2 powers of ten, 50% and 85%, was missed."], "members": [{"member": "Mn", "note": "[Mn(NH₃)(H₂O)₆]²⁺ + NH₃ ⇌ [Mn(NH₃)₂(H₂O)₄]²⁺ + 2 H₂O.", "ωB97M-V": 7.7, "PBE0-D3(BJ)": 8.9, "r²SCAN-D4": 7.6, "LC-ωPBE-D3(BJ)": 9.5}, {"member": "Fe", "note": "[Fe(NH₃)(H₂O)₅]²⁺ + NH₃ ⇌ [Fe(NH₃)₂(H₂O)₄]²⁺ + H₂O.", "ωB97M-V": 3.3, "PBE0-D3(BJ)": 3.9, "r²SCAN-D4": 3.4, "LC-ωPBE-D3(BJ)": 4.1}, {"member": "Co", "note": "[Co(NH₃)(H₂O)₅]²⁺ + NH₃ ⇌ [Co(NH₃)₂(H₂O)₄]²⁺ + H₂O.", "ωB97M-V": 3.8, "PBE0-D3(BJ)": 4.5, "r²SCAN-D4": 4.1, "LC-ωPBE-D3(BJ)": 4.8}, {"member": "Ni", "note": "[Ni(NH₃)(H₂O)₅]²⁺ + NH₃ ⇌ [Ni(NH₃)₂(H₂O)₄]²⁺ + H₂O.", "ωB97M-V": 5.0, "PBE0-D3(BJ)": 5.8, "r²SCAN-D4": 5.4, "LC-ωPBE-D3(BJ)": 6.2}, {"member": "Cu", "note": "[Cu(NH₃)(H₂O)₄]²⁺ + NH₃ ⇌ [Cu(NH₃)₂(H₂O)₄]²⁺.", "ωB97M-V": 7.8, "PBE0-D3(BJ)": 8.1, "r²SCAN-D4": 8.4, "LC-ωPBE-D3(BJ)": 8.0}, {"member": "Zn", "note": "[Zn(NH₃)(H₂O)₅]²⁺ + NH₃ ⇌ [Zn(NH₃)₂(H₂O)₄]²⁺ + H₂O.", "ωB97M-V": 4.0, "PBE0-D3(BJ)": 4.7, "r²SCAN-D4": 4.1, "LC-ωPBE-D3(BJ)": 4.9, "CCSD(T)": 4.1}, {"member": "Ru", "note": "[Ru(NH₃)(H₂O)₅]²⁺ + NH₃ ⇌ [Ru(NH₃)₂(H₂O)₄]²⁺ + H₂O.", "ωB97M-V": 8.6, "PBE0-D3(BJ)": 10.0, "r²SCAN-D4": 9.5, "LC-ωPBE-D3(BJ)": 9.7, "CCSD(T)": 9.1}, {"member": "Pd", "note": "[Pd(NH₃)(H₂O)₃]²⁺ + NH₃ ⇌ [Pd(NH₃)₂(H₂O)₂]²⁺ + H₂O.", "ωB97M-V": 13.2, "PBE0-D3(BJ)": 14.4, "r²SCAN-D4": 13.9, "LC-ωPBE-D3(BJ)": 14.2, "CCSD(T)": 14.1}, {"member": "Sn", "note": "[Sn(NH₃)(H₂O)₄]²⁺ + NH₃ ⇌ [Sn(NH₃)₂(H₂O)₂]²⁺ + 2 H₂O.", "ωB97M-V": 6.5, "PBE0-D3(BJ)": 7.3, "r²SCAN-D4": 6.6, "LC-ωPBE-D3(BJ)": 8.0, "CCSD(T)": 7.4}, {"member": "Pt", "note": "[Pt(NH₃)(H₂O)₃]²⁺ + NH₃ ⇌ [Pt(NH₃)₂(H₂O)₂]²⁺ + H₂O.", "ωB97M-V": 15.3, "PBE0-D3(BJ)": 16.8, "r²SCAN-D4": 16.2, "LC-ωPBE-D3(BJ)": 16.4, "CCSD(T)": 16.4}, {"member": "Hg", "note": "[Hg(NH₃)(H₂O)₅]²⁺ + NH₃ ⇌ [Hg(NH₃)₂(H₂O)₃]²⁺ + 2 H₂O.", "ωB97M-V": 12.1, "PBE0-D3(BJ)": 14.4, "r²SCAN-D4": 12.6, "LC-ωPBE-D3(BJ)": 14.6, "CCSD(T)": 14.6}, {"member": "Pb", "note": "[Pb(NH₃)(H₂O)₅]²⁺ + NH₃ ⇌ [Pb(NH₃)₂(H₂O)₂]²⁺ + 3 H₂O.", "ωB97M-V": 5.0, "PBE0-D3(BJ)": 6.1, "r²SCAN-D4": 4.7, "LC-ωPBE-D3(BJ)": 6.8, "CCSD(T)": 5.9}], "agreement": {"margin": 0.5, "all methods": {"on_each_member's_sign": {"agree": 12, "disagree": 0}, "on_each_pair's_order": {"agree": 59, "disagree": 2, "too_close_to_tell": 5}}, "PBE0-D3(BJ) against ωB97M-V": {"on_each_member's_sign": {"agree": 12, "disagree": 0}, "on_each_pair's_order": {"agree": 61, "disagree": 0, "too_close_to_tell": 5}, "mean_difference": 1.05, "mean_absolute_difference_as_percent_of_the_mean_size": 13.7, "mean_absolute_difference_in_changes_between_members_as_percent_of_their_mean_size": 13.0}, "r²SCAN-D4 against ωB97M-V": {"on_each_member's_sign": {"agree": 12, "disagree": 0}, "on_each_pair's_order": {"agree": 62, "disagree": 0, "too_close_to_tell": 4}, "mean_difference": 0.35, "mean_absolute_difference_as_percent_of_the_mean_size": 5.4, "mean_absolute_difference_in_changes_between_members_as_percent_of_their_mean_size": 10.0}, "LC-ωPBE-D3(BJ) against ωB97M-V": {"on_each_member's_sign": {"agree": 12, "disagree": 0}, "on_each_pair's_order": {"agree": 59, "disagree": 0, "too_close_to_tell": 7}, "mean_difference": 1.24, "mean_absolute_difference_as_percent_of_the_mean_size": 16.1, "mean_absolute_difference_in_changes_between_members_as_percent_of_their_mean_size": 14.5}, "CCSD(T) against ωB97M-V": {"on_each_member's_sign": {"agree": 7, "disagree": 0}, "on_each_pair's_order": {"agree": 20, "disagree": 0, "too_close_to_tell": 1}, "mean_difference": 0.986, "mean_absolute_difference_as_percent_of_the_mean_size": 10.7, "mean_absolute_difference_in_changes_between_members_as_percent_of_their_mean_size": 15.0}}}, {"quantity": "the product's shortest bond from the centre to that ligand, in Å", "methods_and_checks": ["B3LYP-D4 in C-PCM water, with no outer waters. Each species' form was chosen by ωB97M-V, allowing for outer waters, and so needn't be its lowest without them, or in another method."], "members": [{"member": "Mn", "note": "In [Mn(NH₃)₂(H₂O)₄]²⁺.", "B3LYP-D4": 2.227}, {"member": "Fe", "note": "In [Fe(NH₃)₂(H₂O)₄]²⁺.", "B3LYP-D4": 2.158}, {"member": "Co", "note": "In [Co(NH₃)₂(H₂O)₄]²⁺.", "B3LYP-D4": 2.131}, {"member": "Ni", "note": "In [Ni(NH₃)₂(H₂O)₄]²⁺.", "B3LYP-D4": 2.076}, {"member": "Cu", "note": "In [Cu(NH₃)₂(H₂O)₄]²⁺.", "B3LYP-D4": 1.988}, {"member": "Zn", "note": "In [Zn(NH₃)₂(H₂O)₄]²⁺.", "B3LYP-D4": 2.101}, {"member": "Ru", "note": "In [Ru(NH₃)₂(H₂O)₄]²⁺.", "B3LYP-D4": 2.102}, {"member": "Pd", "note": "In [Pd(NH₃)₂(H₂O)₂]²⁺.", "B3LYP-D4": 2.019}, {"member": "Sn", "note": "In [Sn(NH₃)₂(H₂O)₂]²⁺.", "B3LYP-D4": 2.307}, {"member": "Pt", "note": "In [Pt(NH₃)₂(H₂O)₂]²⁺.", "B3LYP-D4": 2.026}, {"member": "Hg", "note": "In [Hg(NH₃)₂(H₂O)₃]²⁺.", "B3LYP-D4": 2.117}, {"member": "Pb", "note": "In [Pb(NH₃)₂(H₂O)₂]²⁺.", "B3LYP-D4": 2.465}]}]}